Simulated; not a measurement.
{"formula": "Ba2AgO2F", "space_group": "R-3m", "property": "effective masses", "method": {"name": "r²SCAN without spin–orbit coupling or phonons, as the bare bands' conductivity masses, averaged over each edge's carriers at 300 K", "program": "The DFT code and BoltzTraP2 26.3.1", "known_error": "We have no test on bands as narrow as its holes', whose masses depend strongly on the functional, and whose real carriers often hop as small polarons, while in our tests the electrons' masses of 12 semiconductors were 8% off HSE06's."}, "notes": ["A carrier's mass is the harmonic mean over directions.", "The distance to the next band is the least at one k-point, among the states within 0.1 eV of the edge.", "Coordinates of k are in the reciprocal axes of the conventional cell.", "The remaining notes are on the crystal's structure and ground state.", "r²SCAN puts Cu's and Ag's filled d levels too high, so such a compound's gap is typically 0.8 to 1.5 eV too narrow, and can close."], "caution": "Some of these results are doubtful; see the notes after them.", "values": {"electron_mass_mₑ": 1.2, "electron_masses_by_direction_mₑ": {"in the ab plane": 1.3, "along c": 0.97}, "electron_density_of_states_mass_mₑ": 1.8, "effective_density_of_conduction_states_at_300_K_per_cm3": 6.1e+19, "conduction_bottom_at": "Γ", "distance_to_the_next_conduction_band_eV": 1.64, "hole_mass_mₑ": 6.9, "hole_masses_by_direction_mₑ": {"in the ab plane": 5.3, "along c": 18}, "hole_density_of_states_mass_mₑ": 18, "effective_density_of_valence_states_at_300_K_per_cm3": 2e+21, "valence_top_at": "near k = (0.28, 0.28, 1.5)", "distance_to_the_next_valence_band_eV": 0.01}, "structure": {"cell": {"a": 4.186, "c": 26.774}, "sites": [["Ag", "3a", 0, 0, 0], ["Ba", "6c", 0, 0, 0.2297], ["O", "6c", 0, 0, 0.0757], ["F", "3b", 0, 0, 0.5]], "relaxed_in": "r²SCAN", "starting_structure": "a calculated one from the Alexandria database"}, "ground_state": {"method": "r²SCAN", "program": "dft", "energy_above_hull_meV_per_atom": 50, "magnetic_order": "none"}, "notes_on_the_results": {"notes": ["HSE06 puts the conduction bottom near k = (0, 0.46, 0.48), so the electrons' masses may differ from these."]}, "run_times": {"this_property": ["r²SCAN single point with band energies, 4 runs (6 atoms, 100 k-points): from 8 s (bands at 50 k-points) to 28 s (bands at 280 k-points) on 4 vCPUs (AMD EPYC), summing to 64 s.", "r²SCAN single point with band energies, 2 runs (6 atoms, 100 k-points, bands at 320 k-points): 6 to 9 s each on 16 vCPUs (AMD EPYC).", "BoltzTraP2, band interpolation and Boltzmann transport (6 atoms, 4 bands, 546 irreducible k-points): 7 s on 4 vCPUs (AMD EPYC).", "Together these used 8.7 vCPU-minutes."]}}